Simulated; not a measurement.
{"material": "amorphous Fe₆₈Co₁₉Y₁₃", "nominal_atomic_percent": {"Co": 19.0, "Fe": 68.0, "Y": 13.0}, "how_its_cells_were_made": "The learned potential PET-OMat-S 1.0 cooled 4 melts of about 100 atoms (starting temperature 1700 to 1800 K) at 13 to 14 K/ps, with its pressure corrected to DFT's, to 45% of their starting temperature, and then to 300 K in a few ps. VASP, in r²SCAN at one k-point, with collinear spin from a ferromagnetic start, then relaxed each glass's atoms and volume at 0 K. So fast a quench leaves more disorder than a real glass has, and the composition may really crystallise or unmix.", "cell": "Number 4 of 4. One cell's values scatter about the glass's.", "atoms_in_the_cell": {"Co": 19, "Fe": 68, "Y": 13}, "structure": {"method": "A learned potential's quench, relaxed in r²SCAN by VASP.", "cubic_cell_side_angstrom": 11.28, "positions_angstrom": {"Co": [[9.55, 4.7, 6.13], [10.13, 3.29, 2.37], [7.94, 9.45, 9.44], [2.29, 0.44, 8.3], [4.1, 3.58, 6.41], [7.03, 7.48, 10.45], [9.62, 3.54, 8.51], [10.31, 1.39, 4.15], [10.48, 10.62, 1.67], [4.36, 7.31, 7.47], [7.81, 4.97, 10.53], [8.73, 9.63, 7.1], [1.79, 8.17, 10.65], [10.08, 9.95, 9.04], [2.18, 3.04, 10.11], [9.24, 7.3, 10.98], [9.0, 7.55, 8.55], [6.08, 3.3, 5.26], [4.91, 6.98, 2.66]], "Fe": [[5.58, 9.04, 9.49], [5.26, 11.02, 0.37], [1.44, 10.26, 0.68], [7.85, 3.66, 1.76], [6.86, 0.13, 9.84], [4.57, 0.02, 8.96], [0.94, 8.13, 2.07], [5.71, 3.75, 8.75], [7.66, 6.47, 1.45], [0.21, 5.23, 2.49], [6.1, 1.58, 7.82], [3.05, 6.01, 5.99], [5.27, 8.38, 0.66], [3.55, 2.56, 0.83], [7.18, 1.44, 0.57], [1.83, 7.17, 7.89], [2.52, 6.18, 2.98], [9.89, 7.43, 2.08], [6.52, 5.12, 3.12], [7.68, 7.49, 3.66], [8.97, 1.15, 2.27], [3.22, 8.81, 1.87], [9.34, 2.72, 0.1], [8.03, 5.43, 8.03], [5.65, 7.14, 5.06], [8.3, 3.25, 4.25], [10.1, 5.43, 9.78], [2.01, 4.48, 1.04], [9.63, 5.12, 0.89], [9.78, 2.38, 6.43], [6.03, 3.76, 0.26], [3.33, 0.17, 1.65], [8.89, 7.27, 6.09], [9.13, 5.45, 3.45], [3.94, 4.57, 10.59], [5.56, 6.04, 0.44], [4.72, 9.2, 6.21], [6.39, 10.39, 7.52], [3.51, 9.65, 10.79], [0.17, 3.92, 10.94], [5.6, 5.33, 6.85], [3.52, 5.08, 8.26], [10.68, 6.11, 7.56], [10.92, 8.6, 7.1], [3.68, 2.38, 8.4], [7.43, 5.44, 5.38], [2.06, 9.03, 6.33], [5.85, 6.01, 9.21], [1.1, 9.75, 8.94], [10.82, 3.74, 4.52], [3.35, 7.94, 4.4], [3.81, 7.16, 9.81], [9.17, 0.17, 11.01], [8.53, 0.65, 8.14], [7.16, 9.0, 5.52], [7.69, 2.57, 9.59], [4.27, 4.65, 1.95], [0.32, 6.51, 0.41], [1.67, 5.62, 9.88], [10.72, 9.09, 11.25], [3.12, 6.66, 0.73], [4.54, 5.06, 4.42], [3.35, 9.31, 8.32], [6.77, 7.72, 7.55], [7.61, 3.24, 6.95], [2.79, 0.74, 10.58], [5.16, 1.91, 10.33], [11.22, 7.57, 9.39]], "Y": [[0.71, 1.67, 1.48], [1.11, 3.75, 7.35], [0.4, 6.77, 4.88], [0.08, 0.13, 6.52], [2.36, 3.33, 3.92], [9.74, 9.58, 4.16], [5.55, 2.13, 2.84], [5.37, 9.81, 3.39], [1.72, 10.41, 3.71], [11.17, 1.32, 9.53], [7.64, 0.66, 5.32], [7.88, 9.54, 1.13], [3.97, 0.68, 6.04]]}}, "density": {"method": "The volume that VASP's r²SCAN gave after the learned potential's quench.", "known_error": "Against 31 measured amorphous metals it was 3% high on average, and its root-mean-square error in a change was 9%.", "g_per_cm3": 7.03}}